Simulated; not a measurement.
{"formula": "Tm(SO4)(OH)", "space_group": "P2_1/c", "property": "Bader charges", "method": {"name": "r²SCAN, with Bader's analysis of the density", "program": "our DFT code", "known_error": "In our tests on ten compounds of lanthanides with 4f in the core, our DFT code's charge on the lanthanide was 0.03 to 0.08 e higher than VASP's, and no other element's differed by more."}, "notes": ["Sites are numbered by element in the order of the structure's list, and are given only where an element's atoms differ by 0.05 e or more.", "A Bader charge is not an oxidation state: in a salt it's usually smaller, and in an alloy it also counts how the atoms share the space.", "Our own script averages the atoms' charges, and gives any maximum of the density on a bond between two like atoms of a non-metal or metalloid to those atoms.", "The remaining notes are on the crystal's structure and ground state.", "Tm is calculated as trivalent, with its 4f electrons held in the core, so their moment and levels are left out. Its PAW file is pslibrary's, regenerated with an added f projector that was set by agreement with VASP.", "Tm's empty 4f level may really lie below the conduction band, and narrow the gap.", "The gap in r²SCAN is usually too narrow, unless a real 4f level lies inside it."], "structure": {"cell": {"a": 7.862, "b": 10.849, "c": 10.793, "beta": 132.26}, "sites": [["Tm", "4e", 0.214, 0.0624, 0.3725], ["Tm", "4e", 0.2781, 0.5731, 0.5905], ["H", "4e", 0.0411, 0.1186, 0.8775], ["H", "4e", 0.448, 0.5866, 0.1416], ["S", "4e", 0.1347, 0.1688, 0.6357], ["S", "4e", 0.4117, 0.6923, 0.3673], ["O", "4e", 0.0311, 0.5432, 0.6305], ["O", "4e", 0.0497, 0.593, 0.9007], ["O", "4e", 0.1003, 0.2009, 0.1602], ["O", "4e", 0.1231, 0.1696, 0.494], ["O", "4e", 0.2333, 0.6275, 0.354], ["O", "4e", 0.3166, 0.7421, 0.2041], ["O", "4e", 0.3579, 0.1214, 0.7849], ["O", "4e", 0.4037, 0.1054, 0.0741], ["O", "4e", 0.4858, 0.011, 0.358], ["O", "4e", 0.5004, 0.7053, 0.9858]], "relaxed_in": "r²SCAN", "starting_structure": "a measured one from the Crystallography Open Database"}, "values": {"mean_charges_e": {"Tm": 2.34, "H": 0.6, "S": 4.14, "O": -1.42}, "charges_of_unlike_sites_e": {"O1": -1.32, "O2": -1.44, "O3": -1.44, "O4": -1.44, "O5": -1.43, "O6": -1.44, "O7": -1.44, "O8": -1.44, "O9": -1.32, "O10": -1.44}, "mean_basin_volumes_Å3": {"Tm": 12.0, "H": 2.3, "S": 3.3, "O": 13.5}}, "ground_state": {"method": "r²SCAN", "program": "our DFT code", "energy_above_hull_meV_per_atom": 0, "magnetic_order_without_4f_moments": "none"}, "run_times": {"this_property": ["Our DFT code, r²SCAN single point with Bader charges (64 atoms, 60 k-points): 3.5 min on 16 vCPUs (AMD EPYC)."]}}